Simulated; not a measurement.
{"formula": "GaP3O9", "space_group": "P2_1/c", "property": "elastic stiffness", "method": {"name": "r²SCAN, from the stresses under strains of about 1% with the atoms relaxed, at 0 K", "program": "dft", "known_error": "In our tests of r²SCAN on semiconductors and insulators without moments, the bulk modulus was typically 6% from the measured one (167 crystals), and the shear modulus 4%, mostly too high (57)."}, "notes": ["The constants are the independent ones, in Voigt's notation, with x along a and y in the plane of a and b.", "The first three moduli are a polycrystal's, as Hill's means of Reuss's and Voigt's bounds, and they give the sound speeds and the Debye temperature. The hydrostatic bulk modulus is a single crystal's, in the limit of zero pressure. The minimum conductivity is Cahill's estimate of what vibrations alone would carry in the same solid fully disordered, at high temperature, and isn't the crystal's.", "An elastically stable crystal can still have unstable vibrations.", "The remaining notes are on the crystal's structure and ground state.", "The gap in r²SCAN is typically 20 to 30% too narrow, by our tests."], "values": {"bulk_modulus_GPa": 57.3, "shear_modulus_GPa": 40.5, "young_modulus_GPa": 98.3, "poisson_ratio": 0.21, "elastically_stable": true, "elastic_constants_GPa": {"C11": 140, "C12": 28.9, "C13": 35.3, "C22": 96.7, "C23": 24.3, "C33": 114, "C44": 50.9, "C55": 37.7, "C66": 31.1, "C15": -1.2, "C25": -3.7, "C35": -11.4, "C46": -0.9}, "density_g_per_cm3": 2.7, "hydrostatic_bulk_modulus_GPa": 56.0, "bulk_modulus_bounds_GPa": [56.0, 58.6], "shear_modulus_bounds_GPa": [39.6, 41.4], "universal_anisotropy_index": 0.28, "bulk_over_shear_modulus": 1.42, "young_moduli_along_x_y_z_GPa": [124, 87.9, 99.3], "linear_compressibilities_along_x_y_z_per_TPa": [4.04, 7.7, 6.14], "longitudinal_sound_speed_km_per_s": 6.43, "transverse_sound_speed_km_per_s": 3.88, "mean_sound_speed_km_per_s": 4.29, "debye_temperature_K": 523, "minimum_lattice_thermal_conductivity_W_per_m_K": 1.3}, "structure": {"cell": {"a": 6.204, "b": 15.243, "c": 8.303, "beta": 105.77}, "sites": [["Ga", "4e", 0.1179, 0.1377, 0.3779], ["P", "4e", 0.149, 0.0444, 0.7208], ["P", "4e", 0.2043, 0.1615, 0.0171], ["P", "4e", 0.413, 0.613, 0.207], ["O", "4e", 0.055, 0.0111, 0.34], ["O", "4e", 0.0635, 0.1535, 0.1356], ["O", "4e", 0.1609, 0.0748, 0.9057], ["O", "4e", 0.1745, 0.1221, 0.6188], ["O", "4e", 0.1801, 0.2385, 0.9052], ["O", "4e", 0.1967, 0.6599, 0.1425], ["O", "4e", 0.3702, 0.5142, 0.2545], ["O", "4e", 0.432, 0.1123, 0.4016], ["O", "4e", 0.4641, 0.1531, 0.1141]], "relaxed_in": "r²SCAN", "starting_structure": "a calculated one from the Materials Cloud three-dimensional crystals database, as copied in the data set Massive Atomic Diversity"}, "ground_state": {"method": "r²SCAN", "program": "dft", "energy_above_hull_meV_per_atom": 0, "magnetic_order": "none"}, "run_times": {"this_property": ["r²SCAN relaxation in a fixed cell for the elastic constants, 9 runs (52 atoms, 24 k-points): from 21 s (2 steps) to 65 s (6 steps) on 16 vCPUs (AMD EPYC), summing to 7.2 min."]}}